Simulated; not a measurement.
{"formula": "C7H9NO", "space_group": "P2_1/c", "property": "Bader charges", "method": {"name": "r²SCAN+rVV10, with Bader's analysis of the density", "program": "our DFT code", "known_error": "In our tests on over 100 crystals, our DFT code's and VASP's mean charges of an element differed by 0.01 e in the median, and by about 0.3 e at most, in perchlorates, where our DFT code's match a calculation with all the electrons."}, "notes": ["Sites are numbered by element in the order of the structure's list, and are given only where an element's atoms differ by 0.05 e or more.", "A Bader charge is not an oxidation state: in a salt it's usually smaller, and in an alloy it also counts how the atoms share the space.", "Our own script averages the atoms' charges, and gives any maximum of the density on a bond between two like atoms of a non-metal or metalloid to those atoms.", "The remaining notes are on the crystal's structure and ground state.", "In a crystal of molecules, the gap in r²SCAN+rVV10 was typically 35 to 45% narrower than by G₀W₀ in our tests."], "structure": {"cell": {"a": 4.403, "b": 10.318, "c": 14.142, "beta": 92.68}, "sites": [["C", "4e", 0.0289, 0.1745, 0.4419], ["C", "4e", 0.0738, 0.6173, 0.2299], ["C", "4e", 0.1271, 0.697, 0.1531], ["C", "4e", 0.2172, 0.6385, 0.3186], ["C", "4e", 0.329, 0.6991, 0.6666], ["C", "4e", 0.4184, 0.742, 0.3304], ["C", "4e", 0.4726, 0.6768, 0.7548], ["H", "4e", -0.0334, 0.5071, 0.3906], ["H", "4e", 0.0872, 0.0379, 0.2793], ["H", "4e", 0.1348, 0.6565, 0.0037], ["H", "4e", 0.1619, 0.2593, 0.4647], ["H", "4e", 0.183, 0.0918, 0.4398], ["H", "4e", 0.2085, 0.5945, 0.4587], ["H", "4e", 0.3713, 0.096, 0.7356], ["H", "4e", 0.4454, 0.0596, 0.8971], ["H", "4e", 0.4657, 0.2412, 0.6013], ["O", "4e", 0.3736, 0.6198, 0.5909], ["N", "4e", 0.1731, 0.5517, 0.3942]], "relaxed_in": "r²SCAN+rVV10", "starting_structure": "a measured one from the Crystallography Open Database"}, "values": {"mean_charges_e": {"C": 0.11, "H": 0.19, "O": -1.25, "N": -1.24}, "charges_of_unlike_sites_e": {"C1": -0.01, "C2": -0.03, "C3": 0.01, "C4": 0.35, "C5": 0.49, "C6": -0.03, "C7": -0.03, "H1": 0.44, "H2": 0.05, "H3": 0.02, "H4": 0.03, "H5": 0.02, "H6": 0.45, "H7": 0.06, "H8": 0.62, "H9": 0.04}, "mean_basin_volumes_Å3": {"C": 10.3, "H": 5.6, "O": 15.0, "N": 15.1}}, "ground_state": {"method": "r²SCAN+rVV10", "program": "our DFT code", "energy_above_hull_meV_per_atom": 129, "magnetic_order": "none"}, "notes_on_the_results": {"notes": ["The basins leave out 5% of the cell, where the density is under 0.001 electrons per bohr³."]}, "run_times": {"this_property": ["Our DFT code, r²SCAN+rVV10 single point with Bader charges (72 atoms, 72 k-points): 36 s on 16 vCPUs (Intel Xeon)."]}}